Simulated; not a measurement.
{"reaction": "[Cu(C₂H₈N₂)₂(H₂O)]²⁺ + e⁻ ⇌ [Cu(C₂H₈N₂)₂]⁺ + H₂O", "what": "Reduction of Cu(II) with 2 × ethylenediamine, at a net charge of +2, to Cu(I), with no proton", "ligand": {"name": "ethylenediamine", "as_a_neutral_molecule": "C₂H₈N₂", "SMILES_without_its_movable_protons,_and_with_its_donors_numbered": "[NH2:1]CC[NH2:2]"}, "about": "An equilibrium in water at 25 °C and infinite dilution, of the sort that decides what wet etches, cleans and polishes dissolve and keep in solution. A complex here has one central atom, and is given in its lowest form found, with whatever number of bound waters that has. Ions and ligands are crossed to fill series, so many of these species would really precipitate, polymerise or react further, or form too slowly to be seen, and none of that is considered.", "series": ["Reduction of M(II) with 2 × ethylenediamine, at a net charge of +2, to M(I), with no proton", "Reduction of Cu(II) with 2 × L, at a net charge of +2, to Cu(I), with no proton", "Reduction of Cu(II) with n × ethylenediamine, at a net charge of +2, to Cu(I), with no proton", "Reduction of Cu(II) with 2 × ethylenediamine, at a net charge of q, to Cu(I), with no proton"], "method": {"solvent": "There are two models of the water, both inside a continuum. The fuller one gives each solute 12 explicit outer waters, beyond any that are bound to its centre. The other has no outer waters. The continuum has no hydrogen bonds, and hydrates small or highly charged ions too weakly, so without outer waters a reaction that neutralises charge is often too favourable by many powers of ten.", "structures": "The learned potential OrbMol-v2, with a cheap continuum and corrections from DFT, searched the number of bound waters, the donors, the protons' places, the shape and the conformation. The lowest forms were then relaxed in B3LYP-D4 by PySCF, in C-PCM water with SMD's radii, with def2-SVP on H to F, def2-TZVP on heavier atoms (less the main groups' f functions), and diffuse functions on N, chalcogens and halogens. They were ranked by their free energy in ωB97M-V, the main method, less 8 kJ/mol for each bound water, which is our estimate of its gain from outer waters. The lowest was given outer waters, as were any close second and any likely form with one or two more bound waters, which may last only among outer ones. The lowest of those was then taken, by that method and the potential's vibrations, or by DFT's own where those were in doubt. It's used in every method. The model with no outer waters uses the form from which that cluster was begun, which needn't be its own lowest. Except under its clusters, a species is described below as it is with no outer waters.", "outer_waters": "The learned potential searched about 250 arrangements of the outer waters on that form, and B3LYP-D4 relaxed the whole of the likeliest cluster in which the solute keeps its protons and ligands. Its vibrations are from one-sided differences of DFT's forces, less the potential's estimate of their anharmonic error. A solute X has the chemical potential of X(H₂O)₁₂, less that of (H₂O)₁₂ at a twelfth of the liquid's concentration. One minimum so stands for the liquid's many arrangements. Bound waters may come off as it relaxes, which leaves more than 12 outer ones, and those further ones are subtracted at water's own chemical potential. The solute's conformation isn't searched again among the waters, so it may keep an inner hydrogen bond that they would really open. A free ligand, or an ion with only water's ligands, usually has the mean of two or three independent searches. Any CCSD(T) value with outer waters is ωB97M-V's, plus what CCSD(T) changes in the reaction without them, in which each proton is for this counted as H₃O⁺ less H₂O. There is none if a species has another form among the waters.", "free_energies": "All methods share the terms for nuclear motion: a rigid rotor with B3LYP-D4's unscaled harmonic vibrations, from differences of its forces, with Grimme's free-rotor entropy for modes under about 100 cm⁻¹. Small imaginary wavenumbers, which waters' nearly free turns often give, count as real. The terms include the spin's multiplicity and the symmetry number, which for a complex and its clusters is that of its donors on the nearest ideal polyhedron, halved if it's chiral and its ligand isn't. A linear complex has the whole molecule's, if that is larger. Other forms, conformers and orbital degeneracy aren't counted. Solutes are at 1 mol/L, and water is the pure liquid.", "energies": "Final energies are single points by PySCF, in the def2-TZVPD basis with density fitting, in SMD's continuum of water at 25 °C, with SMD18's radii for Br and I and at least 2 Å for each metal. Elements past Kr have def2's scalar-relativistic core potentials, and there is no other relativity, no spin–orbit coupling and no counterpoise correction. The second continuum is C-PCM, with 1.2 times the van der Waals radii (1.32 Å for H, and at least 2.4 Å for metals) and no surface tensions. The values in a vacuum are on the same structures. There most ions with two or more negative charges don't bind their last electrons, which only the basis holds in. Open shells are unrestricted. Several fillings of the centre's open shell were tried where its levels lie close.", "water": "With outer waters, a water molecule's chemical potential is the step from (H₂O)₁₂ to (H₂O)₁₃, by the means of about 16 searches of each. Without them, it's that of one molecule in the continuum, at 55.34 mol/L.", "protons": "With outer waters, the proton's chemical potential is calculated, as the step from (H₂O)₁₂ to H⁺(H₂O)₁₂. Without them it isn't calculated: its hydration free energy is −1112.5 kJ/mol, which Tissandier and colleagues derived from measurements (as given by Kelly, Cramer and Truhlar, J. Phys. Chem. B 111, 408).", "electrons": "The electron is at the standard hydrogen electrode, with H₂ gas at 1 bar calculated in the same method.", "properties": "Charges, spins and Wiberg's bond orders are of ωB97M-V's orbitals in SMD, in intrinsic atomic orbitals that are built on the free atoms' Hartree–Fock orbitals. The frontier levels are that calculation's too, where the lowest empty one is often a diffuse state, and the dipole is about the centre of mass.", "tests": "Of 464 species that were searched again with twice the starts, 13 came out over 14 kJ/mol lower with outer waters, which is 2.5 powers of ten in a constant, and 13 as much higher. The largest fall was 25 kJ/mol. Of 925 searches of outer waters on ions that had several, 1 ended over 25 kJ/mol above their middle one, or the lower of two. Such a stray is left out, but wouldn't be noticed in a complex with a ligand, which nearly always has only one. In 189 reactions with no outer waters, ωB97M-V/def2-QZVPPD was 2.9 kJ/mol from the main method on average (4.2% of their free energies' mean size). In 189 reactions with no outer waters, ωB97M-V by Psi4 was 0.9 kJ/mol from the main method on average (1.3% of their free energies' mean size).", "runs": "The runs below include those on rival forms, whose warnings needn't apply to the forms that are used."}, "results": [{"model": "with 12 outer waters", "equation": "[Cu(C₂H₈N₂)₂(H₂O)]²⁺ + e⁻ ⇌ [Cu(C₂H₈N₂)₂]⁺ + H₂O", "known_error": "Against 76 potentials that were measured, or follow from measured constants, ωB97M-V's values with 12 outer waters were 0.20 V off on average (34% of their mean size), with a mean error of +0.12. The other methods' average misses were: PBE0-D3(BJ) 0.19, r²SCAN-D4 0.31, CCSD(T) 0.08 (on 12). Between like-charged cases that differ only in the ion or the ligand, the 104 changes were off by 35% of their measured mean size, and 96% of the 83 of 0.2 V or more had the right sign. Within one oxidation state, the 46 changes were off by 14% of their measured mean size, and 100% of the 35 of 0.2 V or more had the right sign. The check of ωB97M-V, whose marks were 0.3 V, 50% and 85%, was passed. For the 13 with this case's charges, the mean error was +0.08, with a standard deviation of 0.17. For the 12 with this ion, the mean error was −0.09, with a standard deviation of 0.09. Too few have this ligand to give an error for those.", "scatter": "Independent searches of one solute's outer waters scatter by about 6 kJ/mol, which here is a standard deviation of about 0.08 in the value.", "standard potential against the hydrogen electrode, in V": {"ωB97M-V": -0.43, "PBE0-D3(BJ)": -0.46, "r²SCAN-D4": -0.56}, "agreement": "The 3 methods agree in sign, and span 0.13, or 30% of ωB97M-V's value. They share the structures and the model of the water, whose errors aren't in that spread."}, {"model": "with no outer waters", "equation": "[Cu(C₂H₈N₂)₂(H₂O)₂]²⁺ + e⁻ ⇌ [Cu(C₂H₈N₂)₂]⁺ + 2 H₂O", "known_error": "Against 76 potentials that were measured, or follow from measured constants, ωB97M-V's values with no outer waters were 0.47 V off on average (83% of their mean size), with a mean error of +0.43. The other methods' average misses were: PBE0-D3(BJ) 0.36, r²SCAN-D4 0.27, LC-ωPBE-D3(BJ) 0.44, CCSD(T) 0.29 (on 12). Between like-charged cases that differ only in the ion or the ligand, the 104 changes were off by 29% of their measured mean size, and 99% of the 83 of 0.2 V or more had the right sign. Within one oxidation state, the 46 changes were off by 18% of their measured mean size, and 100% of the 35 of 0.2 V or more had the right sign. The check of ωB97M-V, whose marks were 0.3 V, 50% and 85%, was missed. For the 13 with this case's charges, the mean error was +0.54, with a standard deviation of 0.17. For the 12 with this ion, the mean error was +0.38, with a standard deviation of 0.18. Too few have this ligand to give an error for those.", "standard potential against the hydrogen electrode, in V": {"ωB97M-V": -0.09, "PBE0-D3(BJ)": -0.36, "r²SCAN-D4": -0.52, "LC-ωPBE-D3(BJ)": -0.16}, "agreement": "The 4 methods agree in sign, and span 0.43. They share the structures and the model of the water, whose errors aren't in that spread.", "in_another_continuum": {"ωB97M-V in C-PCM": 0.02}}], "free_energy's_parts_kJ_per_mol, with H₂ as the reductant": {"ωB97M-V energy in a vacuum": 663.1, "ωB97M-V SMD solvation": 534.0, "the protons' cited hydration": -1112.5, "B3LYP-D4 nuclear motion, with spin and symmetry": -76.1, "total with no outer waters": 8.5, "ωB97M-V change to the model with outer waters": 33.2, "total with 12 outer waters": 41.7}, "species": [{"species": "[Cu(C₂H₈N₂)₂(H₂O)₂]²⁺", "spin": "doublet", "spins_tried": ["doublet"], "ωB97M-V_⟨S²⟩": 0.752, "coordination_number": 6, "shape": "octahedral", "opposite_each_other": ["H₂O and H₂O", "amine N of C₂H₈N₂ and amine N of C₂H₈N₂", "amine N of C₂H₈N₂ and amine N of C₂H₈N₂"], "bonds_to_the_centre": [{"donor": "amine N of C₂H₈N₂", "B3LYP-D4_lengths_Å": [2.05, 2.05, 2.051, 2.051], "ωB97M-V_bond_orders": [0.23, 0.23, 0.23, 0.23]}, {"donor": "H₂O", "B3LYP-D4_lengths_Å": [2.532, 2.538], "ωB97M-V_bond_orders": [0.04, 0.04]}], "ωB97M-V_charges_e": {"Cu": 1.3, "C₂H₈N₂, on average": 0.32, "H₂O, on average": 0.03}, "ωB97M-V_spin_on_the_centre": 0.67, "most_positive_proton": {"on": "O", "ωB97M-V_charge_e": 0.416, "B3LYP-D4_bond_length_Å": 0.97}, "ωB97M-V_levels_eV": {"highest filled": -9.213, "lowest empty": 0.051}, "ωB97M-V_dipole_D": 3.38, "ωB97M-V_SMD_solvation_energy_kJ_per_mol": -791.3, "B3LYP-D4_zero_point_energy_kJ_per_mol": 726.5, "symmetry_number": 4, "searched": {"relaxations by the learned potential": 528, "constitutions ranked by DFT": 33, "forms that DFT began to relax": 11}, "other_forms": [{"form": "[Cu(C₂H₈N₂)₂(H₂O)]²⁺", "spin": "doublet", "shape": "square pyramidal", "donors": {"amine N of C₂H₈N₂": 4, "H₂O": 1}, "free_energy_above_it_with_no_outer_waters_kJ_per_mol": {"ωB97M-V": -3.2, "PBE0-D3(BJ)": -5.4, "r²SCAN-D4": -4.6, "LC-ωPBE-D3(BJ)": -6.8}}, {"form": "[Cu(C₂H₈N₂)₂]²⁺", "spin": "doublet", "shape": "square planar", "donors": {"amine N of C₂H₈N₂": 4}, "free_energy_above_it_with_no_outer_waters_kJ_per_mol": {"ωB97M-V": 4.8, "PBE0-D3(BJ)": -0.4, "r²SCAN-D4": 3.3, "LC-ωPBE-D3(BJ)": -2.5}}], "B3LYP-D4_harmonic_wavenumbers_cm⁻¹": "56i 54 59 70 82 89 90 97 116 123 136 138 180 219 230 241 267 275 282 293 300 324 388 447 453 500 507 580 588 646 658 872 887 892 894 970 972 1007 1011 1032 1046 1069 1072 1086 1089 1124 1131 1268 1269 1295 1298 1327 1328 1380 1382 1418 1420 1458 1459 1466 1467 1576 1576 1582 1582 1584 1585 3060 3060 3064 3064 3112 3112 3125 3125 3479 3481 3481 3483 3554 3554 3556 3556 3767 3768 3846 3847", "B3LYP-D4_atoms_Å": "Cu 0.000 0.000 0.000; N 1.329 0.983 -1.214; C 2.616 1.100 -0.493; C 2.862 -0.197 0.262; N 1.669 -0.491 1.086; H 1.444 0.429 -2.067; H 0.985 1.900 -1.505; H 3.449 1.316 -1.179; H 2.531 1.938 0.215; H 2.994 -1.027 -0.448; H 3.774 -0.124 0.875; H 1.662 -1.468 1.389; H 1.671 0.077 1.938; N -1.335 -0.931 1.248; C -2.700 -0.499 0.873; C -2.777 -0.414 -0.643; N -1.661 0.433 -1.120; H -1.145 -0.738 2.234; H -1.232 -1.942 1.125; H -3.467 -1.185 1.264; H -2.872 0.493 1.316; H -3.754 -0.020 -0.962; H -2.653 -1.415 -1.084; H -1.880 1.424 -0.987; H -1.501 0.301 -2.121; O -0.309 2.160 1.284; O 0.300 -2.102 -1.390; H 0.562 2.559 1.433; H -0.649 1.991 2.177; H -0.564 -2.523 -1.519; H 0.822 -2.768 -0.916", "its_clusters_with_outer_waters": [{"its_form_in_this_cluster": {"form": "[Cu(C₂H₈N₂)₂(H₂O)]²⁺", "spin": "doublet", "shape": "square pyramidal", "donors": {"amine N of C₂H₈N₂": 4, "H₂O": 1}}, "hydrogen_bonds_given_to_the_outer_waters": 9, "hydrogen_bonds_taken_from_them": 1, "ωB97M-V_charge_on_them_e": 0.28, "B3LYP-D4_bonds_to_the_centre_Å": {"amine N of C₂H₈N₂": [2.036, 2.036, 2.052, 2.054], "H₂O": [2.382]}, "ωB97M-V_chemical_potential_less_that_with_no_outer_waters_kJ_per_mol": 5.9}], "the_first_cluster's_B3LYP-D4_atoms_Å": "Cu 0.000 0.000 0.000; N 1.303 1.181 -1.061; C 2.643 1.109 -0.439; C 2.831 -0.268 0.183; N 1.663 -0.541 1.043; H 1.334 0.819 -2.018; H 0.980 2.153 -1.101; H 3.441 1.318 -1.169; H 2.693 1.878 0.346; H 2.873 -1.039 -0.600; H 3.773 -0.310 0.752; H 1.640 -1.521 1.337; H 1.730 0.024 1.898; N -1.330 -0.816 1.333; C -2.685 -0.306 1.032; C -2.825 -0.149 -0.475; N -1.673 0.629 -0.975; H -1.067 -0.600 2.298; H -1.291 -1.833 1.228; H -3.467 -0.971 1.429; H -2.789 0.672 1.522; H -3.781 0.338 -0.724; H -2.811 -1.134 -0.960; H -1.811 1.626 -0.761; H -1.580 0.536 -1.992; O -1.306 2.699 2.730; O 0.243 -1.927 -1.379; H -0.412 3.097 2.626; H -1.131 1.802 3.078; H -0.571 -2.269 -1.816; H 0.662 -2.694 -0.915; O -1.310 -0.097 -3.935; H -0.332 -0.240 -3.947; H -1.545 0.216 -4.821; O 1.995 -3.399 2.506; H 2.833 -2.985 2.760; H 1.313 -3.028 3.122; O 1.226 3.734 2.135; H 1.498 4.590 2.496; H 1.045 3.885 1.171; O -2.075 3.335 0.168; H -2.793 4.007 0.183; H -1.918 3.064 1.104; O 1.408 -4.016 -0.088; H 2.239 -4.280 -0.510; H 1.652 -3.784 0.842; O 0.460 3.985 -0.464; H -0.513 3.847 -0.309; H 0.541 4.851 -0.889; O 0.034 -2.471 4.138; H 0.184 -2.713 5.064; H -0.076 -1.489 4.140; O 2.019 1.395 3.318; H 1.828 2.268 2.898; H 2.729 1.551 3.957; O -1.997 -2.559 -2.898; H -1.822 -3.252 -3.553; H -1.857 -1.710 -3.381; O -0.338 0.274 4.020; H -0.591 0.532 4.919; H 0.554 0.681 3.866; O -4.076 5.262 0.073; H -4.197 5.747 0.905; H -4.946 4.873 -0.109; O 1.333 -0.685 -3.512; H 1.064 -1.261 -2.750; H 1.809 -1.261 -4.128"}, {"species": "[Cu(C₂H₈N₂)₂]⁺", "spin": "singlet", "coordination_number": 4, "shape": "distorted tetrahedral", "bonds_to_the_centre": [{"donor": "amine N of C₂H₈N₂", "B3LYP-D4_lengths_Å": [2.14, 2.142, 2.151, 2.153], "ωB97M-V_bond_orders": [0.14, 0.14, 0.13, 0.13]}], "ωB97M-V_charges_e": {"Cu": 0.68, "C₂H₈N₂, on average": 0.16}, "most_positive_proton": {"on": "N", "ωB97M-V_charge_e": 0.318, "B3LYP-D4_bond_length_Å": 1.021}, "ωB97M-V_levels_eV": {"highest filled": -7.73, "lowest empty": 0.988}, "ωB97M-V_dipole_D": 0.04, "ωB97M-V_SMD_solvation_energy_kJ_per_mol": -195.7, "B3LYP-D4_zero_point_energy_kJ_per_mol": 595.7, "symmetry_number": 4, "searched": {"relaxations by the learned potential": 528, "constitutions ranked by DFT": 24, "forms that DFT began to relax": 9}, "B3LYP-D4_harmonic_wavenumbers_cm⁻¹": "19 21 59 124 125 162 224 225 239 276 278 386 394 431 432 460 482 573 573 858 860 873 874 943 946 973 974 989 990 1060 1061 1097 1098 1105 1105 1267 1269 1297 1297 1334 1334 1386 1386 1415 1416 1455 1456 1462 1464 1592 1592 1594 1596 3025 3025 3034 3034 3080 3080 3095 3095 3491 3491 3491 3492 3562 3563 3563 3564", "B3LYP-D4_atoms_Å": "Cu 0.000 0.000 0.000; N 0.704 -0.584 -1.937; C 1.344 -1.899 -1.748; C 0.525 -2.755 -0.787; N 0.358 -2.060 0.503; H 1.357 0.070 -2.370; H -0.083 -0.667 -2.585; H 2.347 -1.731 -1.324; H 1.474 -2.443 -2.700; H 1.008 -3.741 -0.675; H -0.478 -2.926 -1.212; H 1.213 -2.142 1.058; H -0.379 -2.502 1.053; N 0.766 1.649 1.128; C -0.406 2.269 1.774; C -1.586 2.309 0.808; N -1.904 0.950 0.331; H 1.467 1.400 1.827; H 1.217 2.322 0.503; H -0.196 3.291 2.134; H -0.673 1.658 2.651; H -1.321 2.922 -0.068; H -2.446 2.793 1.302; H -2.428 0.441 1.046; H -2.512 0.993 -0.488", "its_clusters_with_outer_waters": [{"hydrogen_bonds_given_to_the_outer_waters": 2, "hydrogen_bonds_taken_from_them": 0, "ωB97M-V_charge_on_them_e": 0.0, "B3LYP-D4_bonds_to_the_centre_Å": {"amine N of C₂H₈N₂": [2.069, 2.119, 2.154, 2.199]}, "ωB97M-V_chemical_potential_less_that_with_no_outer_waters_kJ_per_mol": 14.0}], "the_first_cluster's_B3LYP-D4_atoms_Å": "Cu 0.000 0.000 0.000; N 0.489 -0.532 -1.992; C 0.792 -1.975 -1.993; C -0.121 -2.705 -1.012; N 0.019 -2.128 0.337; H 1.253 -0.012 -2.423; H -0.349 -0.355 -2.555; H 1.840 -2.108 -1.683; H 0.683 -2.423 -2.995; H 0.110 -3.784 -1.030; H -1.170 -2.586 -1.327; H 0.875 -2.472 0.776; H -0.748 -2.428 0.939; N 0.510 1.608 1.199; C -0.715 1.997 1.928; C -1.908 2.017 0.977; N -2.056 0.714 0.311; H 1.279 1.476 1.855; H 0.807 2.376 0.593; H -0.608 2.984 2.408; H -0.884 1.256 2.725; H -1.738 2.784 0.204; H -2.811 2.315 1.540; H -2.505 0.033 0.932; H -2.649 0.799 -0.515; O 3.169 3.722 0.377; H 3.427 3.012 1.016; H 2.413 4.193 0.791; O 0.975 5.119 1.434; H 0.164 4.759 1.042; H 0.879 4.937 2.383; O -1.191 -2.610 3.760; H -0.964 -3.519 3.514; H -0.369 -2.088 3.596; O 3.962 1.659 2.022; H 3.382 1.557 2.810; H 3.726 0.900 1.439; O -3.167 -1.564 2.119; H -3.457 -2.281 1.536; H -2.463 -1.969 2.680; O 2.264 2.557 -1.896; H 1.385 2.204 -1.690; H 2.571 2.981 -1.049; O 3.944 0.414 -2.162; H 3.327 1.191 -2.145; H 3.628 -0.148 -2.885; O 3.032 -2.473 2.109; H 3.831 -2.557 2.651; H 3.256 -1.811 1.413; O 0.990 -1.015 3.200; H 0.621 -0.649 2.376; H 1.746 -1.577 2.885; O 3.208 -0.414 0.323; H 2.240 -0.277 0.253; H 3.540 -0.216 -0.591; O -2.304 -0.371 -3.315; H -2.593 0.481 -3.678; H -2.819 -0.468 -2.499; O 2.253 1.240 4.203; H 1.760 0.437 3.909; H 1.574 1.923 4.310"}], "run_times": ["a search by a learned potential (OrbMol-v2, with a cheap continuum), with single points and forces by B3LYP-D4 in C-PCM water in PySCF, 4 runs (31 to 37 atoms): 470 to 789 s each on 16 vCPUs (AMD EPYC).", "relaxation of the likeliest forms by B3LYP-D4 in C-PCM water, in PySCF, 2 runs (31 to 34 atoms): 445 to 1,087 s each on 16 vCPUs (AMD EPYC).", "a search by a learned potential (OrbMol-v2, with a cheap continuum), with single points by B3LYP-D4 in C-PCM water in PySCF (3 atoms): 18 s on 8 vCPUs (AMD EPYC).", "relaxation of the likeliest forms by B3LYP-D4 in C-PCM water, in PySCF (3 atoms): 17 s on 4 vCPUs (AMD EPYC).", "vibrations by B3LYP-D4 in C-PCM water, in PySCF, 2 runs (2 to 3 atoms): 5 to 7 s each on 4 vCPUs (AMD EPYC).", "def2-TZVPD single points in PySCF, in four functionals in SMD water, and in ωB97M-V also in C-PCM and a vacuum, 8 runs (2 to 31 atoms): 5 to 1,739 s each on 4 vCPUs (AMD EPYC, Intel Xeon).", "vibrations by B3LYP-D4 in C-PCM water, in PySCF, 4 runs (25 to 31 atoms): 568 to 1,406 s each on 16 vCPUs (AMD EPYC, Intel Xeon).", "a search of outer waters by a learned potential (OrbMol-v2, with a cheap continuum), 3 runs (61 to 67 atoms): 703 to 1,721 s each on 32 vCPUs (AMD EPYC, Intel Xeon).", "relaxation with outer waters by B3LYP-D4 in C-PCM water, in PySCF, 2 runs (64 to 67 atoms): 1,503 to 1,657 s each on 32 vCPUs (AMD EPYC).", "def2-TZVPD single points in PySCF, in three functionals in SMD water, 3 runs (61 to 67 atoms): 985 to 1,508 s each on 32 vCPUs (AMD EPYC, Intel Xeon).", "vibrations with outer waters by B3LYP-D4 in C-PCM water, in PySCF, 8 runs (61 to 67 atoms): 1,845 to 4,437 s each on 32 vCPUs (AMD EPYC, Intel Xeon).", "relaxation of the likeliest forms by B3LYP-D4 in C-PCM water, in PySCF (28 atoms): 723 s on 8 vCPUs (AMD EPYC).", "relaxation with outer waters by B3LYP-D4 in C-PCM water, in PySCF (61 atoms): 1,031 s on 16 vCPUs (AMD EPYC).", "relaxation by B3LYP-D4 in C-PCM water, in PySCF (2 atoms): 17 s on 4 vCPUs (AMD EPYC)."]}